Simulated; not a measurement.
{"formula": "Co3Ni", "space_group": "P-6m2", "property": "plasma frequency and Fermi velocity", "method": {"name": "r²SCAN", "program": "The DFT code and BoltzTraP2 26.3.1", "known_error": "In our tests on 28 metals, its plasma frequencies missed the measured ones by 13% in the median and were mostly too high, most of all in the magnets Fe and FeSn, at 1.7 and 2.6 times the measured."}, "notes": ["BoltzTraP2 interpolated the bands from 350 irreducible k-points. The sums over the Fermi surface are at 300 K, without spin–orbit coupling. The plasma frequency is Drude's, unscreened. All electrons are taken to have one mean free path λ, which isn't calculated. Correlations that make electrons heavier are left out.", "These are the figures of the magnetic order that is given, and can change much with that order.", "The remaining notes are on the crystal's structure and ground state.", "r²SCAN puts the magnetic metals Cr, Fe and Co too low in energy beside many of their compounds, so one that has been made can seem unstable, most of all where that element is among its competing phases.", "r²SCAN can give a metal moments that are too large, or that the real one lacks, and can choose the wrong order."], "caution": "The crystal's structure or ground state is in some doubt; see the notes after the results.", "structure": {"cell": {"a": 2.467, "c": 8.058}, "sites": [["Co", "1a", 0, 0, 0], ["Co", "2h", "1/3", "2/3", 0.2492], ["Ni", "1b", 0, 0, 0.5]], "relaxed_in": "r²SCAN", "starting_structure": "a calculated one from the Alexandria database"}, "values": {"plasma_frequency_eV": 7.02, "rms_fermi_velocity_1e5_m_per_s": 5.24, "resistivity_times_mean_free_path_1e-16_ohm_m2": 6.74, "lowest_plasma_frequency_eV": 6.79, "highest_plasma_frequency_eV": 7.14, "resistivity_times_mean_free_path_along_best_axis_1e-16_ohm_m2": 6.46, "resistivity_times_mean_free_path_along_worst_axis_1e-16_ohm_m2": 7.38, "spin_polarisation_of_current_percent": 57}, "ground_state": {"method": "r²SCAN", "program": "dft", "energy_above_hull_meV_per_atom": 26, "magnetic_order": "ferromagnetic"}, "notes_on_the_results": {"notes": ["The plasma frequency is 7.14 eV in the ab plane and 6.79 along c, with a root mean square of 7.02.", "The resistivity times λ is 6.46 × 10⁻¹⁶ Ω m² in the ab plane and 7.38 along c, with a harmonic mean of 6.74.", "The mean plasma frequency is 6.23 eV for the majority spin and 3.25 eV for the minority spin, which add in squares. In these sums the two spins have 0.13 and 0.60 states per eV and atom, with root-mean-square velocities of 11.1 and 2.68 × 10⁵ m/s. With one relaxation time, the current's spin polarisation is 57%, in favour of the majority spin.", "The remaining notes are on the crystal's structure and ground state.", "The crystal lies 26 meV per atom above another structure of this formula, one from the Materials Project in space group P6_3/mmc."]}, "run_times": {"this_property": ["r²SCAN single point with band energies (4 atoms, 6,561 k-points, bands at 160 k-points, spin-polarised): 53 s on 4 vCPUs (AMD EPYC).", "r²SCAN single point with band energies, 2 runs (4 atoms, 6,561 k-points, spin-polarised): 18 s (bands at 350 k-points) and 22 s (bands at 320 k-points) on 16 vCPUs (AMD EPYC).", "BoltzTraP2, band interpolation and Boltzmann transport, 2 runs (4 atoms, 13 bands): 19 s (160 irreducible k-points) and 26 s (350 irreducible k-points) on 4 vCPUs (AMD EPYC).", "Together these used 17 vCPU-minutes."]}}